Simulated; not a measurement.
{"reaction": "SnCl4(PMe3) → SnCl4 + PMe3", "what": "Loss of PMe3 from tetrachloro(trimethylphosphine)tin as a neutral molecule, in the gas", "ligands": {"PMe3": "trimethylphosphine"}, "about": "Each species is calculated as one uncharged molecule in vacuum, in its lowest form found, whatever its form in a real solid, liquid or vapour. Molecules are chosen to fill series, and some have never been made.", "series": ["Loss of PMe3 from MCl4(PMe3) as a neutral molecule, in the gas", "Loss of L from SnCl4L as a neutral molecule, in the gas"], "method": {"program": "The DFT code, in Gaussian basis sets, with all electrons and scalar relativity (X2C).", "structures": "Shapes, conformers and spins were searched with the learned potential OrbMol-v2. The lowest few of each spin were then relaxed in PBE0-D3(BJ), which also gave the harmonic vibrations. That used x2c-TZVPPall on C and H, and the energies' basis on other atoms.", "energies": "Single points on those structures, each with a search for lower electronic states, in x2c-TZVPPall (quadruple zeta from K on) with added diffuse functions, and with no counterpoise correction. Open shells are unrestricted, and so is a singlet where that lowers it. Each species has the spin that is lowest in ωB97M-V, which is the main method. ωB97M(2) is a double hybrid.", "CCSD(T)": "On restricted Hartree–Fock orbitals, in x2c-TZVPPall, plus MP2's change on going to x2c-QZVPPall with added diffuse functions. Hf to Hg instead have cc-pwCVTZ-PP and cc-pwCVQZ-PP, with core potentials. The valence is correlated, with any shells just under it, and the rest is frozen. It isn't extrapolated to a complete basis.", "thermal_terms": "An ideal gas at 1 bar, of rigid rotors with PBE0-D3(BJ)'s unscaled harmonic vibrations. The entropy of modes under about 100 cm⁻¹ is damped by Grimme's formula. Only one conformer counts, so entropies and free energies of floppy molecules are rough. All the methods share these terms, and the spin–orbit shift.", "charges_and_bond_orders": "Intrinsic charges and spin populations come from the DFT code's own form of intrinsic atomic orbitals, and bond orders are Wiberg–Mayer indices in similar orbitals.", "spin_orbit_coupling": "Its shift is that of self-consistent two-component PBE0, in a triple-zeta basis with spin–orbit core potentials on heavy atoms. A light degenerate radical has its first-order lowering instead, and a free F, Cl or Br atom has its hydride's shift plus that lowering (an atom's from the DFT code's built-in PBE atom)."}, "check_against_measurements": "This reaction counts as unchecked, as the check had too few cases like it. On 25 measured binding enthalpies of neutral ligands (mostly CO on transition metals, and amines and ethers on group 13), ωB97M-V is off by a mean of 13 kJ/mol (12%), and misses the marks that were set beforehand.", "check_of_the_search": "Of 139 random reactions that were searched again, with 2.5 times the effort and other random starts, 0 of 263 species and 2 of 32 saddles came out over 4 kJ/mol lower. The largest fall in a barrier was 41 kJ/mol (13%). The reaction enthalpies moved by a mean of 0.1 kJ/mol (0.04%). That leaves out 1 whose repeat hadn't ended.", "products_less_reactants": {"enthalpy_at_298_K_kJ_per_mol": {"ωB97M-V": 80.5, "PBE0-D3(BJ)": 95.0, "r²SCAN-D4": 92.2, "ωB97M(2)": 79.3, "CCSD(T)": 76.3}, "agreement": "The 5 values agree on its sign. They span 19 kJ/mol, or 23% of ωB97M-V's.", "its_parts_kJ_per_mol": {"ωB97M-V electronic energy": 87.9, "spin–orbit shift": -0.1, "PBE0-D3(BJ) zero-point energy": -5.4, "heating to 298 K": -1.8}, "PBE0-D3(BJ)_entropy_at_298_K_J_per_mol_K": 158, "ωB97M-V_Gibbs_energy_at_1_bar_kJ_per_mol": {"298 K": 33, "500 K": -1, "700 K": -34}, "D3(BJ)_dispersion's_part_of_PBE0's_value_kJ_per_mol": 27.4}, "the_broken_bond_in_PBE0-D3(BJ)": {"ligand": "PMe3", "distances_Å": {"Sn–P": 2.616}, "bond_order": 0.57, "relaxed_force_constant_N_per_m": 95, "ligand's_intrinsic_charge_e": 0.49, "ligand's_Bader_charge_e": 0.35, "electronic_energy_to_part_the_unrelaxed_fragments_kJ_per_mol": 192, "their_relaxation_afterwards_kJ_per_mol": {"the rest": -67, "the ligand": -23}}, "ceilings_on_the_rate": {"method": "A rough ceiling, as no path was searched: the equilibrium constant, times the rate at which the two products would rejoin if every collision of hard spheres 5 Å across did so, and at most kT/h. A barrier to rejoining, a change of spin or the need to line up makes the real rate lower, perhaps by powers of ten. It's the forward rate alone, in the high-pressure limit, so a small molecule at a reactor's pressure can be far slower, and a surface far faster. The rates aren't checked against measurements, and an error of 10 kJ/mol changes one 8-fold at 300 °C. The methods share their entropies, whose error can be tenfold too, and isn't in the spread.", "200 °C": {"log10_of_the_rate_per_s": {"ωB97M-V": 9.3, "PBE0-D3(BJ)": 7.7, "r²SCAN-D4": 8.0, "ωB97M(2)": 9.4, "CCSD(T)": 9.7}, "spread_across_methods_in_powers_of_ten": 2.1, "in_ωB97M-V": {"set_by": "the products' parting", "ΔH_kJ_per_mol": 78, "log10_of_the_prefactor_of_exp(−ΔH/RT)_per_s": 17.9}}, "300 °C": {"log10_of_the_rate_per_s": {"ωB97M-V": 10.8, "PBE0-D3(BJ)": 9.5, "r²SCAN-D4": 9.8, "ωB97M(2)": 10.9, "CCSD(T)": 11.2}, "spread_across_methods_in_powers_of_ten": 1.7, "in_ωB97M-V": {"set_by": "the products' parting", "ΔH_kJ_per_mol": 76, "log10_of_the_prefactor_of_exp(−ΔH/RT)_per_s": 17.8}}, "400 °C": {"log10_of_the_rate_per_s": {"ωB97M-V": 11.9, "PBE0-D3(BJ)": 10.8, "r²SCAN-D4": 11.0, "ωB97M(2)": 12.0, "CCSD(T)": 12.2}, "spread_across_methods_in_powers_of_ten": 1.4, "in_ωB97M-V": {"set_by": "the products' parting", "ΔH_kJ_per_mol": 75, "log10_of_the_prefactor_of_exp(−ΔH/RT)_per_s": 17.7}}}, "species": [{"species": "SnCl4(PMe3)", "name": "tetrachloro(trimethylphosphine)tin", "formula": "C3H9Cl4PSn", "spin": "singlet", "starts_relaxed": {"by the learned potential": 40, "by DFT, until clearly higher": 2}, "in_PBE0-D3(BJ)": {"bonds_to_the_centre": [{"ligand": "Cl", "count": 3, "distances_Å": {"Sn–Cl": 2.368}, "bond_order": 0.7, "relaxed_force_constant_N_per_m": 163, "ligand's_intrinsic_charge_e": -0.42}, {"ligand": "Cl", "count": 1, "distances_Å": {"Sn–Cl": 2.335}, "bond_order": 0.77, "relaxed_force_constant_N_per_m": 203, "ligand's_intrinsic_charge_e": -0.38}, {"ligand": "PMe3", "count": 1, "distances_Å": {"Sn–P": 2.616}, "bond_order": 0.57, "relaxed_force_constant_N_per_m": 95, "ligand's_intrinsic_charge_e": 0.49}], "angles_degrees": {"Cl–Sn–Cl": [95, 96, 119], "Cl–Sn–P": [84, 85, 180]}, "centre's_charge_e": {"intrinsic": 1.15, "Bader": 2.0}, "dipole_moment_D": 8.48, "highest_filled_level_eV": -7.89, "orbital_gap_eV": 5.49, "zero_point_energy_kJ_per_mol": 313.5, "entropy_at_298_K_J_per_mol_K": 521, "strongest_harmonic_infrared_bands_[cm⁻¹,km/mol]": [[155, 44], [350, 145], [366, 68], [975, 184], [1311, 38]], "atoms_Å": "Sn 0.000 0.000 0.000; Cl -1.275 1.724 -1.005; Cl -0.343 -0.498 2.289; Cl -1.318 -1.750 -0.808; Cl 2.001 -0.715 -1.047; C 2.852 1.364 1.911; P 1.475 1.962 0.907; C 2.189 2.943 -0.431; C 0.525 3.098 1.941; H 2.452 0.796 2.752; H 3.453 2.197 2.279; H 3.469 0.703 1.303; H 2.801 2.292 -1.055; H 1.381 3.351 -1.037; H 2.799 3.755 -0.032; H -0.294 3.507 1.352; H 0.110 2.543 2.782; H 1.158 3.907 2.308"}}, {"species": "SnCl4", "name": "tin tetrachloride", "formula": "Cl4Sn", "spin": "singlet", "starts_relaxed": {"by the learned potential": 16, "by DFT, until clearly higher": 3}, "in_PBE0-D3(BJ)": {"bonds_to_the_centre": [{"ligand": "Cl", "count": 4, "distances_Å": {"Sn–Cl": 2.289}, "bond_order": 0.85, "relaxed_force_constant_N_per_m": 251, "ligand's_intrinsic_charge_e": -0.33}], "angles_degrees": {"Cl–Sn–Cl": [109, 110]}, "centre's_charge_e": {"intrinsic": 1.31, "Bader": 2.07}, "dipole_moment_D": 0.0, "highest_filled_level_eV": -9.78, "orbital_gap_eV": 6.59, "zero_point_energy_kJ_per_mol": 12.7, "entropy_at_298_K_J_per_mol_K": 364, "strongest_harmonic_infrared_bands_[cm⁻¹,km/mol]": [[123, 30], [403, 194]], "atoms_Å": "Sn 0.000 0.000 0.000; Cl -1.517 -1.010 -1.386; Cl 2.059 0.006 -1.000; Cl -0.657 2.154 0.410; Cl 0.115 -1.151 1.976"}}, {"species": "PMe3", "name": "trimethylphosphine", "formula": "C3H9P", "smiles": "CP(C)C", "spin": "singlet"}], "run_times": ["search over shapes, conformers and spins, with the learned potential OrbMol-v2, 3 runs (5 to 18 atoms): 17 to 147 s each on 4 vCPUs (AMD EPYC).", "PBE0-D3(BJ) relaxations and vibrations, in the DFT code (18 atoms): 418 s on 8 vCPUs (AMD EPYC).", "single points in four functionals, with PBE0's charges and bond orders, in the DFT code (18 atoms): 151 s on 8 vCPUs (AMD EPYC).", "PBE0-D3(BJ) relaxations and vibrations, in the DFT code, 2 runs (5 to 13 atoms): 23 to 192 s each on 4 vCPUs (AMD EPYC).", "single points in four functionals, with PBE0's charges and bond orders, in the DFT code, 2 runs (5 to 13 atoms): 29 to 56 s each on 4 vCPUs (AMD EPYC).", "PBE0 single points without and with spin–orbit coupling, in the DFT code (18 atoms): 39 s on 8 vCPUs (AMD EPYC).", "CCSD(T) in a triple-zeta basis, and MP2 in a quadruple-zeta one, in the DFT code (18 atoms): 954 s on 32 vCPUs (Intel Xeon).", "PBE0 single points without and with spin–orbit coupling, in the DFT code, 2 runs (5 to 13 atoms): 5 to 7 s each on 4 vCPUs (AMD EPYC).", "CCSD(T) in a triple-zeta basis, and MP2 in a quadruple-zeta one, in the DFT code (5 atoms): 21 s on 8 vCPUs (AMD EPYC).", "CCSD(T) in a triple-zeta basis, and MP2 in a quadruple-zeta one, in the DFT code (13 atoms): 18 s on 16 vCPUs (AMD EPYC).", "PBE0-D3(BJ) single points of the two unrelaxed fragments, in the DFT code (5 atoms): 14 s on 8 vCPUs (AMD EPYC)."]}